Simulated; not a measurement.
{"step": "SiI2CH3* → SiICH3* + I*", "face": "tetragonal WSi₂(112)", "about": "Part of a network of reactions for the thermal atomic layer deposition of WSi2 on itself. The slab was cut from the crystal at rev-vdW-DF2's lattice (a = 3.226, c = 7.858 Å), and is 8.4 Å thick, with its lowest 57% of atoms held and Si outermost. In rev-vdW-DF2 it had the lowest surface energy of 19 endings of 9 low-index faces that aren't polar, each in its smallest cell, at chemical potentials midway between those of the film's equilibria with its two neighbouring solids. In rev-vdW-DF2's tests of this slab with Cl, CO and an adatom, a finer k-mesh than the energies' moved an energy of adsorption by up to 0.005 eV (0.3%), a wider cell (where the site was the same) by 0.04 eV (2.4%), and more held layers by 0.09 eV (5.5%), where the percentages are of those energies' mean size. Its outer atoms shift off their symmetric places, in patterns that lie within 0.02 eV a cell of one another. The film is taken to be this form of the crystal, though it may grow in another, or be amorphous.", "method": "Plane-wave PAW DFT in our DFT code. rev-vdW-DF2 made the structures and vibrations, from starts that learned potentials proposed, and r²SCAN+rVV10, optB88-vdW and RPBE are single points on those structures. optB88-vdW is close kin to rev-vdW-DF2, so their agreement shows little, and RPBE has no dispersion, so it binds large fragments too weakly. A star marks what is adsorbed. Each fragment is alone in its cell on a clean face, where a film that grows is crowded and rough. Energies are electronic, with no zero-point energy unless they say so. The slab is W24Si60, with its lowest 48 atoms held, in a cell of 1.24 nm² by 25 Å, with a dipole correction. Its k-mesh is 2×2 shifted for structures and 3×3 for energies, which are extrapolated from a Gaussian smearing of 0.2 eV. Each energy had a search for lower electronic states. rev-vdW-DF2's also tested for a magnet, and the other methods have spin only where it found one. Wavenumbers are with the slab held still, so by the reduced mass the stretch of a bond to one of its atoms is too low, by up to about half where that atom is much the lighter. Reactants and products are each at their lowest found, and apart, from runs that aren't among those timed here. Atoms count as bonded within 1.22 times the sum of their covalent radii plus 0.1 Å, and hollows of different stacking aren't told apart.", "search": "The learned potential PET-MAD began 18 scans and 40 guesses with the bonds half made, and refined the lowest, which it also tried at 24 other places. Another learned potential climbed from 32 copies of the lowest tops. DFT tried 4 of the lowest paths, and a lower one may exist. Moves between sites and conformers are taken to be faster than the step. One calculator jumped between all these structures, which is the likely cause of any warning on its trajectory's energy.", "known_errors": ["Against 15 barriers of small molecules on Ru, Rh, Ir and NiAl, derived from measurements (three are those of functionals that match molecular beams, one of them RPBE), the mean absolute error was 0.41 eV (46% of the mean size) in rev-vdW-DF2, 0.50 (55%) in r²SCAN+rVV10, 0.35 (39%) in optB88-vdW and 0.16 (18%) in RPBE. On average rev-vdW-DF2 put the 7 from the gas 0.56 eV (77%) too low, the 5 splittings on the surface 0.29 eV (31%) too low and the 3 recombinations 0.28 eV (22%) too high. In rev-vdW-DF2, 29 differences between them of over 0.2 eV (0.87 on average) were 58% off, and 86% had the right sign. So rev-vdW-DF2 missed our pass mark (0.2 eV and 25%, with differences under 50% off and 85% right in sign). RPBE met it. Trends between faces are barely tested. No measured case had a halogen, a precursor or a large ligand, or was on Mo or a silicide.", "A random 162 steps were searched again on PET-MAD alone, about three times as hard and from another seed. In rev-vdW-DF2 its top was over 0.1 eV lower (about 14% of a typical barrier) in 24, and that much higher in 11. Only 10 of the lower ones were converged saddles that lead to the products, and those were at most 0.5 eV lower.", "As a test of the program alone, VASP made r²SCAN+rVV10 single points on the same structures for 1099 steps of smaller fragments without spin. Its barriers differed from our DFT code's by a mean 0.004 eV (0.6% of their mean size), and by at most 0.03."], "outcome": "The top is a saddle that was converged on DFT's forces, with a negative curvature along its mode. DFT relaxations from its two sides gave the structures before and after it. Those could stop at 0.05 eV/Å, so either may be a shelf and no true minimum.", "top_above_the_reactants_eV": {"r²SCAN+rVV10": 0.39, "optB88-vdW": 0.39, "RPBE": 0.35}, "reaction_energy_eV": {"rev-vdW-DF2": -0.48, "r²SCAN+rVV10": -0.57, "optB88-vdW": -0.4, "RPBE": -0.37, "range": "0.20 eV, 44% of their mean size (0.17 eV without RPBE)", "signs": "agree"}, "rates": {"about": "By transition-state theory, at kT/h over the highest in free energy of the top and the two sides, with no tunnelling, diffusion or count of equivalent paths. Where two fragments meet, a constant is per site, and is to be multiplied by both coverages. The adsorbate's atoms vibrate harmonically on a rigid slab, with imaginary modes and those under 50 cm⁻¹ raised to that, which understates the entropy of what is loosely bound.", "°C": [200, 300, 400], "forward": {"rev-vdW-DF2_zero_point_change_to_the_top_eV": -0.02, "rev-vdW-DF2_prefactor_over_the_top_at_300_°C_per_s": "2.1e+12", "log10_rate_constant_per_s": {"rev-vdW-DF2": [8.7, 9.4, 9.8], "r²SCAN+rVV10": [8.3, 9.0, 9.5], "optB88-vdW": [8.3, 9.0, 9.5], "RPBE": [8.8, 9.4, 9.9], "range": [0.5, 0.4, 0.4], "range_without_RPBE": [0.4, 0.4, 0.3]}}, "backward": {"rev-vdW-DF2_zero_point_change_to_the_top_eV": -0.01, "rev-vdW-DF2_prefactor_over_the_top_at_300_°C_per_s": "3.3e+12", "log10_rate_constant_per_s": {"rev-vdW-DF2": [3.8, 5.3, 6.4], "r²SCAN+rVV10": [2.4, 4.2, 5.5], "optB88-vdW": [4.2, 5.7, 6.7], "RPBE": [5.0, 6.4, 7.3], "range": [2.6, 2.2, 1.8], "range_without_RPBE": [1.8, 1.5, 1.2]}}}, "in_rev-vdW-DF2": {"apart": {"SiI2CH3*": "Si to 1 Si", "SiICH3*": "Si to 1 Si and 1 W", "I*": "I to 1 Si"}, "along_the_path": {"before": {"eV_against_the_top_on_the_structures_mesh": -0.39, "parting_Si5–I7_Å": 2.49, "bonded": "Si to 1 Si"}, "top": {"eV_against_the_top_on_the_structures_mesh": 0.0, "parting_Si5–I7_Å": 2.86, "bonded": "Si to 1 Si; I to 1 Si"}, "after": {"eV_against_the_top_on_the_structures_mesh": -0.57, "parting_Si5–I7_Å": 4.15, "bonded": "Si to 2 Si; I to 1 Si"}}, "at_the_top": {"bonds_to_the_slab_Å": {"Si5–Si(s)": [2.34], "I7–Si(s)": [2.69]}, "own_bonds_Å": {"C1–H2": 1.1, "C1–H3": 1.1, "C1–H4": 1.1, "C1–Si5": 1.88, "Si5–I6": 2.5, "Si5–I7": 2.86}, "bader_charge_e": -0.25, "bader_charges_e": {"C1": -0.72, "H2": 0.04, "H3": 0.03, "H4": 0.03, "Si5": 1.2, "I6": -0.48, "I7": -0.35}, "work_function_eV": {"clean": 4.63, "with_it": 4.49}, "largest_move_of_a_slab_atom_Å": 0.13, "wavenumbers_cm-1": "15i 3 29 49 68 93 119 141 158 169 241 330 671 748 765 1217 1384 1386 2936 3012 3038", "structure_Å": "C1 0.00 0.00 3.19; H2 0.40 -0.28 4.17; H3 -0.87 0.67 3.32; H4 -0.33 -0.91 2.66; Si5 1.30 0.89 2.16; I6 2.40 2.67 3.51; I7 3.33 -1.06 2.62; Si(s) 0.61 1.82 0.12; Si(s) 3.84 -1.43 0.00"}}, "run_times": ["a search for a fragment's poses with the learned potential PET-MAD (91 atoms): 445 s on 16 vCPUs (Intel Xeon).", "a search for a step's saddles with the learned potential PET-MAD (91 atoms): 1,042 s on 16 vCPUs (AMD EPYC).", "rev-vdW-DF2 search for a saddle and its ends in our DFT code, with the learned potential PET-MAD choosing the steps, 2 runs (91 atoms): 626 to 629 s each on 16 vCPUs (AMD EPYC, Intel Xeon).", "rev-vdW-DF2 relaxation of a slab in our DFT code (84 atoms): 26 s on 16 vCPUs (AMD EPYC).", "rev-vdW-DF2 single point on a slab in our DFT code, with a search for lower electronic states, 3 runs (84 to 91 atoms): 16 to 213 s each on 16 vCPUs (AMD EPYC).", "r²SCAN+rVV10 single point on a slab in our DFT code, with a search for lower electronic states, 2 runs (84 to 91 atoms): 82 to 108 s each on 16 vCPUs (AMD EPYC).", "optB88-vdW single point on a slab in our DFT code, with a search for lower electronic states, 2 runs (84 to 91 atoms): 29 to 59 s each on 16 vCPUs (AMD EPYC, Intel Xeon).", "RPBE single point on a slab in our DFT code, with a search for lower electronic states, 2 runs (84 to 91 atoms): 19 to 126 s each on 16 vCPUs (AMD EPYC, Intel Xeon).", "searches for saddles and their ends with a learned potential, and not DFT (91 atoms): 10 s on one shared H100.", "rev-vdW-DF2 force constants of an adsorbate by finite differences in our DFT code, 2 runs (91 atoms): 595 to 753 s each on 16 vCPUs (Intel Xeon)."]}